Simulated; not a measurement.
{"formula": "DyNiBi", "space_group": "F-43m", "property": "Seebeck coefficient against doping and temperature", "of": {"carriers": "electrons"}, "method": {"name": "Boltzmann equation at a constant relaxation time, on r²SCAN's bands with spin–orbit coupling", "program": "VASP 6.6.1 and BoltzTraP2 26.3.1", "known_error": "In our tests on 18 doped crystals with gaps under 1 eV in r²SCAN, it missed 76 measured coefficients by 24 μV/K in the median, and nine in ten by under 100."}, "notes": ["The bands are VASP's, with its own PAW files, since our DFT code can't give spin–orbit coupling with the PAW files that we made to hold 4f in the core. So their gap without the coupling can differ from the ground state's.", "BoltzTraP2 interpolated the bands from 198 k-points that symmetry leaves distinct, and misses further points near the edges by about 2 meV.", "In an intermetallic compound of a transition metal, HSE06 can make the gap far too wide.", "Each mass is that of one parabolic band with as many electrons and the same conductivity or Seebeck coefficient. Those are of the electrons alone, and count the undoped crystal's own among them.", "While one sign of carrier conducts, the coefficient depends on how the relaxation time changes with energy, and not on its length. The second set of values has scattering in proportion to the density of states, which in doped crystals missed measurements by more, nearly always falling short, and sometimes had the wrong sign.", "Doping only moves the Fermi level in the static crystal's bands, which is crude at 10²¹ per cm³. Phonon drag and polarons are left out, and whether the crystal can be so doped or so heated isn't calculated.", "The remaining notes are on the crystal's structure and ground state.", "Dy is calculated as trivalent, with its 4f electrons held in the core, so their moment and levels are left out. Its PAW file is pslibrary's, regenerated with an added f projector that was set by agreement with VASP.", "Without spin–orbit coupling, the gap in r²SCAN of a compound of Pb, Bi or Po can be far wider than the real one, as it is in PbTe and Bi₂Te₃.", "The ground state's values with spin–orbit coupling are our DFT code's without it, plus the changes that VASP finds in r²SCAN, since our DFT code can't add it with our PAW files that hold 4f electrons in the core."], "caution": "Some of these results are doubtful; see the notes after them.", "structure": {"cell": {"a": 6.428}, "sites": [["Dy", "4a", 0, 0, 0], ["Ni", "4c", 0.25, 0.25, 0.25], ["Bi", "4b", 0.5, 0.5, 0.5]], "relaxed_in": "r²SCAN", "starting_structure": "a calculated one from the Materials Project"}, "values": {"net_doping_per_cm3": [1e+18, 1e+19, 1e+20, 1e+21], "seebeck_coefficient_microvolt_per_K": {"300 K": [-476, -416, -220, -59], "600 K": [-15, -174, -281, -108], "900 K": [-21, -56, -242, -144]}, "seebeck_coefficient_with_scattering_by_density_of_states_microvolt_per_K": {"300 K": [-50, -386, -200, -46], "600 K": [200, 123, -226, -87], "900 K": [132, 120, -67, -115]}, "conductivity_over_relaxation_time_1e18_per_ohm_m_s": {"300 K": [0.048, 0.41, 4.2, 46], "600 K": [0.91, 0.98, 4.5, 46], "900 K": [3.6, 3.6, 5.7, 46]}, "undoped_seebeck_coefficient_microvolt_per_K": {"300 K": 63, "600 K": 3, "900 K": -17}, "undoped_seebeck_coefficient_with_scattering_by_density_of_states_microvolt_per_K": {"300 K": 400, "600 K": 204, "900 K": 133}, "undoped_conductivity_over_relaxation_time_1e18_per_ohm_m_s": {"300 K": 0.03, "600 K": 0.92, "900 K": 3.6}, "undoped_carriers_of_each_sign_per_cm3": {"300 K": 2.8e+17, "600 K": 8.7e+18, "900 K": 3.5e+19}, "fermi_level_above_the_conduction_band_bottom_eV": {"300 K": [-0.13, -0.07, 0.0, 0.15], "600 K": [-0.18, -0.15, -0.05, 0.14], "900 K": [-0.2, -0.19, -0.11, 0.13]}, "conductivity_mass_in_electron_masses": {"300 K": [0.7, 0.7, 0.67, 0.61], "600 K": [0.65, 0.64, 0.64, 0.61], "900 K": [0.63, 0.63, 0.63, 0.61]}, "seebeck_mass_in_electron_masses": {"300 K": [2.6, 2.6, 2.4, 2.0], "600 K": [2.2, 2.2, 2.2, 2.0], "900 K": [2.1, 2.1, 2.0, 1.9]}, "highest_power_factor_over_relaxation_time_1e10_W_per_m_K2_s": {"300 K": 23, "600 K": 56, "900 K": 95}, "doping_at_that_power_factor_per_cm3": {"300 K": 2e+20, "600 K": 6e+20, "900 K": 1e+21}, "seebeck_coefficient_at_that_power_factor_microvolt_per_K": {"300 K": -151, "600 K": -146, "900 K": -144}, "gap_of_these_bands_eV": 0.26}, "ground_state": {"method": "r²SCAN", "program": "our DFT code", "energy_above_hull_meV_per_atom": 0, "magnetic_order_without_4f_moments": "none"}, "notes_on_the_results": {"notes": ["The undoped crystal's own electrons and holes change the coefficient by 10 μV/K or more up to 10¹⁸ per cm³ at 300 K, up to 10¹⁹ at 600 K and up to 10²⁰ at 900 K, and the second set's often at heavier doping and lower temperature too. Those values hang on the gap, and on giving electrons and holes the same relaxation time. In our DFT code and without spin–orbit coupling, HSE06 gives these bands a gap of 0.31 eV.", "The bands have a gap of 0.26 eV, against a gap of 0.32 eV without spin–orbit coupling. The 4f electrons of Dy are held in the core. That leaves out their moments, which would scatter the carriers, and their levels, which may lie in the gap and trap them.", "Within 0.3 eV of their bottom, the conduction bands have minima at X (3 valleys). Valleys with a barrier of under 15 meV between them count as one.", "The undoped values hang on the gap, and the coefficient above all on the assumption that electrons and holes have the same relaxation time. At 900 K the two sets disagree even in its sign, so the bands alone don't settle it.", "The highest power factor is sought among the dopings of 10¹⁷ to 10²¹ per cm³ that give the coefficient the carriers' own sign, and leave the Fermi level within 0.5 eV of the gap. At 900 K it is still rising at one of those limits.", "The remaining notes are on the crystal's structure and ground state.", "The ground state's band edges weren't searched for again with spin–orbit coupling, so its gap with that may be too wide."]}, "run_times": {"this_property": ["VASP, r²SCAN single point, 2 runs (3 atoms): 38 s (4×4×4 k-mesh, light settings) and 50 s (7×7×7 k-mesh) on 4 vCPUs (AMD EPYC).", "VASP, r²SCAN single point with band energies (3 atoms, 7×7×7 k-mesh, bands at 79 k-points): 2.2 min on 4 vCPUs (AMD EPYC).", "VASP, r²SCAN+SOC single point with band energies, 4 runs (3 atoms, 7×7×7 k-mesh): from 12 min (bands at 32 k-points) to 24 min (bands at 29 k-points) on 4 vCPUs, summing to 78 min.", "BoltzTraP2, band interpolation and Boltzmann transport (3 atoms, 10 bands, 198 irreducible k-points): 17 s on 4 vCPUs (AMD EPYC).", "BoltzTraP2, band interpolation and search for valleys (3 atoms, 10 bands, 198 irreducible k-points): 15 s on 4 vCPUs (AMD EPYC).", "Together these used 5.5 vCPU-hours."]}}